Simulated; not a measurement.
{"material": "amorphous SiO₂/largely crystalline HfO₂ with an oxide layer of 75% Mo and 25% Dy", "family": "dipole layers between amorphous silica and largely crystalline hafnia", "design": {"dopant": "Mo", "codopant": "Dy", "share": 25}, "added_cations_1e14_per_cm2": {"Dy": 1.81, "Mo": 5.44}, "method": "Learned potentials made this structure. NEP89 quenched the two films, and PET-MAD relaxed them, and then, with every mass set to 25 u, melted the middle of the stack at 5000 K, held it at 3200 K for 4.5 ps, cooled it to 1400 K in 9 ps and then to 100 K, and relaxed it. r²SCAN in our DFT code at 500 eV (PAW, Γ point, dipole correction) then relaxed it for up to 12 steps, towards 0.12 eV/Å. Atoms tagged 0 stayed where the potentials put them, and those tagged 2 moved as one body. The undoped stacks' and crystalline oxides' values were calculated beforehand in our DFT code, with the same PAW files. A threshold shift is the vacuum step of a blank, which is the same stack with a layer of HfO₂, less this stack's. The learned potential is poor for open 4f shells, so it melted Y in place of Dy, and only the DFT relaxation tells the two apart. There Dy is trivalent, with its 4f electrons held in the core, so their levels are left out of the gap.", "check_against_measurements": "This method missed its check: for six elements, differences between mean shifts were 0.32 V off, where 0.25 was allowed and predicting no change gives 0.44. That supports a large change's direction, and not its size. The other quantities are unchecked. Measured with Dy alone, in other stacks: about −0.25 V from a 1 nm cap, of which an unknown share reached the interface (Van Elshocht et al., Journal of Vacuum Science and Technology B 27, 209, 2009). No measured shift was compared for Mo.", "limits": "There is no silicon channel, gate metal or fixed charge, and the layer was put at the interface by hand. The potentials have no explicit long-range electrostatics. PET-MAD's energies favour large dipoles more than r²SCAN's do, so it probably exaggerates differences between layers. The slab's free faces can set its gap. The melt's height is fixed by an assumed volume for each oxide, which the added thickness mostly repeats.", "note": "This is one small glass. Its step scatters from glass to glass by 0.6 to 1.2 V, depending on the layer, so only the mean of many is a prediction. A state's shares are as our DFT code divides it among the atoms, and another division would give other shares.", "caution": "Some of these results are doubtful; see the notes after them.", "zero_of_the_shifts": "The blank only adds HfO₂ to HfO₂, which should shift nothing, yet its vacuum step lies 0.26 ± 0.05 V from that of the stack with no layer, for an unknown cause. So the zero of these shifts is unsure by about that much, and those from the blank were mostly more negative than the measured ones. This layer's mean shift is negative from the blank and positive from the stack with no layer, so the calculation doesn't show which way it moves a threshold.", "threshold_shift_of_all_cells_V": {"mean": -0.153, "standard_error": 0.077, "cells": 123, "mean_from_the_stack_with_no_layer": 0.105}, "r2SCAN": {"vacuum_step_hafnia_less_silica_eV": -2.962, "slab_gap_eV": 1.963, "highest_filled_state_shares": {"O": 0.95, "Si": 0.03, "Hf": 0.0, "Mo": 0.0, "Dy": 0.02}, "lowest_empty_state_shares": {"O": 0.38, "Si": 0.0, "Hf": 0.06, "Mo": 0.56, "Dy": 0.0}, "threshold_shift_V": 1.336, "largest_force_left_eV_per_angstrom": 0.939, "dopants": {"Dy": {"effective_coordination_number": 4.58, "oxygen_bond_angstrom": 2.208, "share_of_its_oxygens_on_Si": 0.56, "share_of_its_oxygens_on_Hf": 0.11}, "Mo": {"effective_coordination_number": 3.79, "oxygen_bond_angstrom": 1.78, "share_of_its_oxygens_on_Si": 0.12, "share_of_its_oxygens_on_Hf": 0.46}}, "Si_O_Si_bridges": 44, "oxygens_on_one_Si": 8, "O_O_bonds": 0}, "structure_from_the_learned_potentials": {"cell_angstrom": [10.5, 10.5, 31.0], "elements": "O Si O O O O O O O O O O O Si Si Si O O Si Si O O O O Si Si O Si Si O Si O Si O O O O Si O Si Si O O O Si O O O O O Si O O O O O O O Si O Si O Si O O Si Si Si Si O O O O Hf O O O Hf O O O Hf O O Hf O O Hf Hf O O Hf O O O O Hf O O O O Hf Hf O Hf O Hf Hf O Hf O O O Hf O O Hf O O Hf O O O Hf Hf O Hf O O O O Hf Hf O O Hf O O O O O Hf O O O O O O O O O O Mo O O O O O Dy O O Dy O Mo O Mo O O Mo O Mo O Mo", "tags": "10011000111011110011001000001110011011000111110101101001111000011100110012112122211122112221111112212122222121121222112122112111221221122111222111111111111111111111111111111", "positions_angstrom": [[9.092, 9.094, 12.84], [8.002, 7.991, 6.341], [7.133, 3.147, 7.712], [7.712, 6.706, 9.838], [2.425, 6.085, 11.139], [8.863, 3.274, 5.804], [6.727, 7.056, 5.954], [1.797, 2.548, 8.791], [0.841, 9.66, 11.804], [3.914, 6.656, 14.517], [5.541, 5.296, 12.95], [3.029, 1.208, 6.877], [8.817, 2.635, 12.144], [7.742, 9.827, 13.304], [1.036, 5.895, 11.962], [4.842, 5.335, 14.424], [7.755, 9.486, 5.68], [6.931, 1.698, 5.455], [5.347, 4.075, 11.877], [2.388, 9.817, 12.292], [6.109, 5.636, 8.087], [7.339, 0.576, 7.816], [0.01, 7.117, 11.68], [2.779, 5.827, 8.693], [5.842, 5.8, 6.5], [6.678, 1.872, 8.582], [9.803, 2.257, 8.26], [6.895, 0.259, 6.257], [2.794, 9.78, 9.462], [8.137, 7.633, 16.302], [2.523, 7.299, 14.019], [10.271, 7.116, 8.472], [10.006, 3.238, 6.942], [2.603, 2.044, 16.149], [3.845, 3.538, 11.882], [5.298, 10.439, 6.259], [6.039, 4.658, 10.506], [7.426, 1.936, 11.695], [10.113, 4.796, 7.387], [2.876, 5.554, 7.093], [8.895, 7.682, 9.131], [7.205, 1.918, 10.087], [6.25, 2.797, 12.361], [3.201, 10.322, 10.954], [10.091, 8.668, 11.636], [7.921, 3.267, 19.195], [8.03, 8.326, 7.926], [4.842, 6.905, 10.027], [1.516, 6.285, 6.508], [1.377, 0.1, 9.027], [10.415, 2.956, 11.973], [4.183, 9.732, 8.425], [7.261, 0.37, 12.177], [0.881, 2.665, 6.292], [4.234, 6.1, 6.37], [9.314, 8.814, 10.214], [2.868, 8.341, 12.784], [2.489, 8.208, 9.621], [3.202, 6.777, 9.914], [3.01, 3.944, 6.9], [10.464, 6.344, 7.048], [6.355, 4.455, 5.685], [4.367, 0.51, 7.463], [8.601, 6.273, 13.978], [0.245, 4.529, 11.571], [6.208, 6.029, 9.652], [2.219, 2.569, 7.211], [7.271, 3.165, 6.099], [0.585, 1.598, 9.221], [2.543, 0.383, 13.506], [9.401, 7.14, 6.042], [5.075, 1.674, 8.365], [4.454, 10.064, 21.196], [9.169, 10.086, 25.117], [2.014, 9.046, 20.182], [1.934, 1.376, 20.024], [5.669, 8.623, 23.723], [9.194, 6.283, 21.205], [2.169, 0.846, 23.537], [2.17, 3.371, 23.725], [7.419, 0.88, 25.492], [5.751, 8.425, 21.223], [10.379, 5.858, 16.715], [7.647, 7.659, 21.934], [7.418, 7.504, 24.013], [3.917, 6.131, 25.484], [6.26, 8.618, 19.244], [5.377, 6.82, 18.472], [2.169, 10.088, 25.118], [3.92, 8.939, 25.544], [9.167, 0.84, 23.534], [5.605, 1.317, 21.311], [6.442, 2.503, 16.97], [6.818, 8.552, 13.828], [6.147, 5.798, 15.379], [1.122, 6.215, 19.204], [8.948, 2.922, 21.022], [3.919, 0.88, 25.488], [2.169, 8.621, 23.726], [4.138, 2.483, 18.444], [5.67, 6.097, 23.532], [2.375, 6.981, 20.726], [3.919, 2.256, 24.018], [9.169, 3.366, 23.728], [5.669, 4.84, 25.114], [7.416, 3.69, 25.543], [3.917, 7.507, 24.015], [1.56, 3.533, 20.628], [7.418, 8.938, 25.54], [0.432, 10.056, 19.341], [3.75, 1.934, 21.939], [0.42, 3.687, 25.543], [7.799, 4.749, 21.602], [5.67, 10.089, 25.117], [9.17, 8.618, 23.725], [0.416, 6.128, 25.493], [9.081, 9.867, 21.834], [3.97, 7.561, 21.919], [9.172, 6.09, 23.532], [2.51, 0.184, 21.515], [2.163, 6.095, 23.534], [3.92, 3.69, 25.543], [0.378, 7.21, 21.805], [7.636, 10.216, 19.137], [0.418, 7.501, 24.018], [1.446, 0.44, 17.764], [5.856, 4.894, 21.658], [0.341, 2.472, 21.903], [0.42, 8.937, 25.545], [7.418, 6.131, 25.484], [7.033, 10.116, 21.316], [2.168, 4.839, 25.116], [7.418, 2.253, 24.018], [0.479, 10.201, 21.68], [0.32, 8.504, 17.922], [0.419, 2.252, 24.017], [5.669, 3.373, 23.723], [9.118, 0.971, 20.343], [5.854, 6.412, 20.469], [8.853, 6.464, 19.2], [5.672, 0.847, 23.536], [9.169, 4.838, 25.117], [0.417, 0.878, 25.489], [1.546, 6.072, 13.508], [7.358, 2.177, 22.002], [1.533, 3.368, 18.531], [7.86, 0.244, 14.651], [0.257, 1.896, 10.749], [4.672, 10.201, 15.108], [3.643, 7.035, 19.133], [9.243, 0.121, 17.928], [9.188, 9.002, 20.03], [2.527, 2.004, 17.907], [10.247, 4.528, 20.684], [9.109, 2.292, 16.16], [6.956, 10.33, 17.1], [5.224, 7.985, 16.774], [1.917, 8.18, 15.208], [2.089, 10.194, 15.617], [5.475, 3.347, 20.568], [4.102, 4.004, 14.822], [2.894, 2.676, 13.588], [5.744, 4.845, 18.2], [10.331, 6.78, 18.118], [0.804, 2.679, 13.255], [5.25, 9.779, 16.66], [10.417, 0.044, 15.423], [2.79, 4.969, 21.053], [8.941, 0.632, 16.116], [6.278, 1.208, 19.383], [7.406, 7.056, 14.845], [3.963, 10.4, 17.652], [6.245, 3.117, 18.521]]}, "structure_after_r2SCAN": {"cell_angstrom": [10.5, 10.5, 31.0], "elements": "O Si O O O O O O O O O O O Si Si Si O O Si Si O O O O Si Si O Si Si O Si O Si O O O O Si O Si Si O O O Si O O O O O Si O O O O O O O Si O Si O Si O O Si Si Si Si O O O O Hf O O O Hf O O O Hf O O Hf O O Hf Hf O O Hf O O O O Hf O O O O Hf Hf O Hf O Hf Hf O Hf O O O Hf O O Hf O O Hf O O O Hf Hf O Hf O O O O Hf Hf O O Hf O O O O O Hf O O O O O O O O O O Mo O O O O O Dy O O Dy O Mo O Mo O O Mo O Mo O Mo", "tags": "10011000111011110011001000001110011011000111110101101001111000011100110012112122211122112221111112212122222121121222112122112111221221122111222111111111111111111111111111111", "positions_angstrom": [[9.182, 9.119, 12.847], [8.002, 7.991, 6.341], [7.133, 3.147, 7.712], [7.718, 6.71, 9.852], [2.429, 6.047, 11.14], [8.863, 3.274, 5.804], [6.727, 7.056, 5.954], [1.797, 2.548, 8.791], [0.93, 9.579, 11.842], [3.951, 6.572, 14.571], [5.543, 5.281, 12.874], [3.029, 1.208, 6.877], [8.846, 2.563, 12.186], [7.8, 9.821, 13.233], [1.06, 5.851, 11.979], [4.907, 5.279, 14.367], [7.755, 9.486, 5.68], [6.931, 1.698, 5.455], [5.378, 4.03, 11.817], [2.477, 9.741, 12.318], [6.109, 5.636, 8.087], [7.339, 0.576, 7.816], [0.017, 7.07, 11.731], [2.779, 5.827, 8.693], [5.842, 5.8, 6.5], [6.678, 1.872, 8.582], [9.803, 2.257, 8.26], [6.895, 0.259, 6.257], [2.82, 9.771, 9.476], [8.231, 7.713, 16.406], [2.582, 7.248, 14.03], [10.271, 7.116, 8.472], [10.006, 3.238, 6.942], [2.332, 2.353, 15.947], [3.878, 3.483, 11.818], [5.298, 10.439, 6.259], [6.092, 4.616, 10.471], [7.454, 1.907, 11.673], [10.113, 4.796, 7.387], [2.876, 5.554, 7.093], [8.895, 7.682, 9.131], [7.238, 1.928, 10.076], [6.283, 2.768, 12.354], [3.257, 10.29, 10.987], [10.154, 8.63, 11.629], [7.699, 3.539, 19.024], [8.03, 8.326, 7.926], [4.852, 6.856, 10.063], [1.516, 6.285, 6.508], [1.404, 0.091, 9.06], [10.441, 2.897, 11.973], [4.183, 9.732, 8.425], [7.275, 0.309, 12.086], [0.881, 2.665, 6.292], [4.234, 6.1, 6.37], [9.352, 8.796, 10.23], [2.985, 8.269, 12.798], [2.522, 8.2, 9.668], [3.214, 6.752, 9.92], [3.01, 3.944, 6.9], [10.464, 6.344, 7.048], [6.355, 4.455, 5.685], [4.367, 0.51, 7.463], [8.749, 6.301, 14.135], [0.253, 4.486, 11.625], [6.224, 6.012, 9.644], [2.219, 2.569, 7.211], [7.271, 3.165, 6.099], [0.589, 1.588, 9.202], [2.603, 0.276, 13.582], [9.401, 7.14, 6.042], [5.075, 1.674, 8.365], [4.23, 10.385, 21.011], [8.935, 10.365, 24.947], [1.824, 9.416, 19.971], [1.665, 1.72, 19.886], [5.434, 8.902, 23.554], [9.077, 6.604, 20.841], [1.935, 1.124, 23.367], [1.936, 3.65, 23.556], [7.185, 1.159, 25.323], [5.523, 8.736, 21.048], [10.379, 6.126, 16.72], [7.458, 7.982, 21.74], [7.184, 7.783, 23.844], [3.683, 6.409, 25.315], [6.023, 8.928, 19.076], [5.168, 7.103, 18.304], [1.935, 10.367, 24.949], [3.686, 9.217, 25.375], [8.933, 1.119, 23.364], [5.376, 1.625, 21.131], [6.235, 2.788, 16.805], [6.962, 8.493, 13.824], [6.276, 5.752, 15.276], [0.418, 6.926, 19.325], [8.727, 3.203, 20.874], [3.685, 1.159, 25.319], [1.935, 8.9, 23.556], [3.912, 2.641, 18.244], [5.436, 6.376, 23.362], [2.135, 7.363, 20.459], [3.685, 2.534, 23.848], [8.935, 3.645, 23.559], [5.435, 5.118, 24.944], [7.182, 3.969, 25.374], [3.683, 7.785, 23.846], [1.322, 3.83, 20.433], [7.184, 9.217, 25.371], [0.211, 10.421, 19.18], [3.518, 2.256, 21.769], [0.186, 3.966, 25.374], [7.638, 5.104, 21.368], [5.436, 10.368, 24.947], [8.936, 8.896, 23.556], [0.182, 6.407, 25.324], [8.865, 10.041, 21.661], [3.713, 7.898, 21.74], [8.938, 6.369, 23.363], [2.274, 0.51, 21.341], [1.929, 6.373, 23.365], [3.685, 3.968, 25.374], [0.083, 7.646, 21.731], [7.425, 10.548, 18.975], [0.184, 7.78, 23.849], [1.396, 0.714, 17.662], [5.712, 5.187, 21.483], [0.105, 2.789, 21.753], [0.185, 9.216, 25.375], [7.184, 6.41, 25.315], [6.823, 10.425, 21.146], [1.934, 5.117, 24.947], [7.184, 2.532, 23.849], [0.246, 10.504, 21.468], [0.098, 8.936, 17.61], [0.185, 2.531, 23.848], [5.435, 3.651, 23.553], [8.858, 1.25, 20.238], [5.57, 6.717, 20.315], [8.387, 6.761, 18.929], [5.437, 1.125, 23.367], [8.935, 5.116, 24.948], [0.183, 1.157, 25.319], [1.595, 6.038, 13.52], [7.093, 2.541, 21.833], [1.324, 3.734, 18.345], [7.849, 0.306, 14.53], [0.251, 1.869, 10.732], [5.166, 10.278, 14.574], [3.382, 7.342, 18.871], [9.079, 0.637, 17.839], [8.985, 9.283, 19.787], [2.279, 2.35, 17.677], [10.01, 4.784, 20.42], [8.829, 2.661, 15.845], [6.882, 10.61, 16.922], [5.419, 8.094, 16.482], [1.953, 8.156, 15.198], [1.87, 10.174, 15.618], [5.238, 3.661, 20.381], [4.23, 3.911, 14.76], [2.965, 2.586, 13.515], [5.515, 5.13, 18.042], [9.853, 7.277, 17.839], [0.869, 2.585, 13.222], [5.328, 9.887, 16.204], [10.333, 0.442, 15.403], [2.456, 5.348, 20.767], [8.794, 0.99, 15.976], [6.043, 1.499, 19.208], [7.495, 7.066, 14.913], [3.816, 10.431, 16.906], [6.034, 3.399, 18.353]]}, "notes_on_the_results": {"known_limit": "Where our DFT code holds a lanthanide's 4f shell in the core, it uses pslibrary's PAW files with an added f projector. That projector was set by agreement with VASP, so a repeat in VASP isn't wholly independent. "}, "run_times": ["melt and quench of 2 cells with the learned potential PET-MAD, 64 runs (173 atoms): 3,286 to 8,444 s each on 4 vCPUs (AMD EPYC, Intel Xeon).", "r²SCAN relaxation in our DFT code, 126 runs (173 atoms): 131 to 970 s each on 16 vCPUs (AMD EPYC, Intel Xeon).", "HSE06 single point in our DFT code, 4 runs (173 atoms): 811 to 1,374 s each on 16 vCPUs (AMD EPYC, Intel Xeon)."]}